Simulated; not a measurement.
{"formula": "Mg8Rh2Ir", "space_group": "C2/m", "property": "optical response and colour of a metal", "method": {"name": "r²SCAN", "program": "dft", "known_error": "In our tests on 21 metals, its reflectance near 633 nm missed the measured one by 4 percentage points in the median, but by 19 to 28 in copper, TiN and AuAl₂, and in an earlier test by 38 in VN."}, "notes": ["The spectrum is that of independent particles, without local fields or spin–orbit coupling. The free electrons' damping isn't calculated, but taken as 0.1 eV. The transitions between bands are smeared by 0.1 eV, and their lifetimes, which would smooth peaks and dips, are left out.", "A reflectance is a flat surface's at normal incidence, and the colour is that of its mirror reflection in daylight. They and ε are means over polarisations. The film is free-standing and has that mean ε, and the sunlight is AM1.5G. The sphere is far smaller than the wavelength, and a value for a range is a mean over photon energy. The dip is the lowest clear local minimum from 390 to 750 nm, and its place is only rough.", "The lowest plasmon is taken as the first energy at which ε₁ rises through zero with an ε₂ under 2, or under 5 if that zero is sharp. The strongest peak of energy loss can lie far higher. Over 8 eV ε₁ often grazes zero, so the plasmon can be many eV wide, and another zero could have counted. Its energy hasn't been tested against measurement."], "structure": {"cell": {"a": 13.839, "b": 4.454, "c": 6.948, "beta": 118.31}, "sites": [["Mg", "4i", 0.1202, 0, 0.4427], ["Mg", "4i", 0.172, 0, 0.9097], ["Mg", "4i", 0.3532, 0, 0.8007], ["Mg", "4i", 0.4667, 0, 0.2746], ["Rh", "4i", 0.2886, 0, 0.3439], ["Ir", "2a", 0, 0, 0]], "relaxed_in": "r²SCAN", "starting_structure": "a calculated one from the Alexandria database"}, "values": {"unscreened_plasma_energy_of_free_electrons_eV": 4.62, "least_unscreened_plasma_energy_over_polarisations_eV": 4.19, "polarisation_of_plasmon_and_onset": "in the direction in which the crystal conducts best", "lowest_plasmon_eV": 13.25, "interband_onset_eV": null, "reflectance_percent": {"450 nm": 50, "550 nm": 51, "633 nm": 57, "650 nm": 58}, "permittivity_at_633_nm": {"ε1": -4.9, "ε2": 15}, "dip_in_reflectance": {"wavelength_nm": 420, "reflectance_percent": 49}, "interband_ε2": {"0.5 eV": 33, "0.75 eV": 33, "1 eV": 35, "1.25 eV": 29, "1.5 eV": 20, "2 eV": 14, "3 eV": 12, "5 eV": 4.8}, "plasmonic_quality_−ε1/ε2_at_633_nm": 0.33, "colour_CIELAB": {"L*": 77, "a*": 2, "b*": 3, "C*": 4}, "sunlight_absorbed_by_an_opaque_piece_percent": 40, "daylight_through_a_10_nm_film_percent": 31, "width_of_hyperbolic_range_eV": 0.0, "absorption_of_a_small_sphere_in_water_um2_per_um3": {"400 to 700 nm": 19, "700 to 1350 nm": 5.7}, "mean_interband_ε2_from_800_to_2500_nm": 31}, "ground_state": {"method": "r²SCAN", "program": "dft", "energy_above_hull_meV_per_atom": 30, "magnetic_order": "none"}, "notes_on_the_results": {"notes": ["The free electrons' plasma energy is 4.62 eV (5.1 along b, 4.5 nearly perpendicular to the ab plane and 4.2 at 7° from a). The plasmon is given for light polarised in the direction in which the crystal conducts best. With the transitions between bands, the lowest plasmon lies at 13.25 eV, where that polarisation's ε₁ rises through zero and ε₂, with the free electrons' part, is 0.79.", "For light polarised in the direction in which the crystal conducts best, the ε₂ of the transitions between bands is already over 1 at 0.3 eV, the lowest energy that is looked at, so no onset is given. A clear window, in which it stays under 1 just above the plasmon, is looked for only where the plasmon lies under 5 eV.", "At 633 nm, by axis, ε is −7.1 + 19i at 10° from c, −6.8 + 12i along b and −0.77 + 14i at 18° from a. Depending on the polarisation, the reflectance runs from 49 to 61%, a contrast of 12 points.", "The absorption of a small sphere of it in water has no strong, clear peak between 0.5 and 5 eV, but rises to 110 μm² per μm³ by 5 eV. The sphere's plasmon needs ε₁ near −3.5 and a small ε₂.", "From 2.03 eV to 2.67 eV, ε₁ is negative for one polarisation and positive for another, and that is the widest of several such stretches. But to count as hyperbolic it has to be larger in size than ε₂ in both, and no such range is 0.05 eV wide. Within that stretch it comes nearest at 2.20 eV, where ε is −5.9 + 15i at 9° from c and 1.3 + 14i nearly perpendicular to the bc plane."]}, "run_times": {"this_property": ["r²SCAN single point with independent-particle optics (11 atoms, 320 k-points, 80-point k-mesh for the optics, 138 bands, k·p interpolation between the k-points): 25 s on 16 vCPUs (AMD EPYC)."]}}